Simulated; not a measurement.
{"formula": "MnP2S6", "space_group": "R3", "property": "band gap and magnetic moments under pressure", "method": {"name": "r²SCAN+rVV10, from cells of slightly less and more volume with the shape and atoms relaxed, at 0 K", "program": "dft", "known_error": "In our tests of r²SCAN on nine mostly stiff crystals without moments, the gap's dE/d ln V was on average 1.0 eV from the measured one and its dE/dP 7 meV per GPa, though a soft crystal's error per GPa can be many times that, and those tests say nothing of a magnet's slopes."}, "notes": ["Its molecules, chains or layers are only weakly bound to one another, so the modulus, and any slope per GPa, is rough.", "The remaining notes are on the crystal's structure and ground state.", "Without a U, the gap in r²SCAN+rVV10 of a compound with moments on an open d shell can be several times too narrow.", "r²SCAN+rVV10 can choose the wrong magnetic order, or give one to a crystal that really has none."], "caution": "Some of these results are doubtful; see the notes after them.", "structure": {"cell": {"a": 5.838, "c": 19.086}, "sites": [["Mn", "3a", 0, 0, 0], ["P", "3a", 0, 0, 0.2766], ["P", "3a", 0, 0, 0.3893], ["S", "9b", 0.0111, 0.3157, 0.0817], ["S", "9b", 0.0101, 0.6953, 0.9182]], "relaxed_in": "r²SCAN+rVV10", "starting_structure": "a calculated one from the Alexandria database"}, "values": {"gap_slope_with_pressure_meV_per_GPa": 24.1, "gap_slope_with_log_volume_eV": -0.53, "least_direct_gap_slope_with_log_volume_eV": -0.01, "log_moment_slope_with_log_volume": 0.35, "hydrostatic_bulk_modulus_GPa": 22.0}, "ground_state": {"method": "r²SCAN+rVV10", "program": "dft", "energy_above_hull_meV_per_atom": 41, "band_gap_eV": 0.76, "magnetic_order": "ferromagnetic"}, "notes_on_the_results": {"notes": ["With 2% less and more volume (steps of 0.02 in ln V), and the shape and atoms relaxed, in the same magnetic order, the pressure changes by +0.48 and −0.40 GPa, which is a bulk modulus of 22.0 GPa. Each 1% of volume changes a by 0.16% and c by 0.68%.", "The r²SCAN+rVV10 gap changes by +12 meV when squeezed and by −9 meV when stretched, so dE/d ln V is −0.53 eV and dE/dP is 24.1 meV per GPa.", "The least direct gap changes by +1 meV when squeezed and by 0 meV when stretched, so its dE/d ln V is −0.01 eV and its dE/dP is 0.7 meV per GPa.", "The integral of the spin density's size, which is 0.45 μB per atom, changes by −0.73% when squeezed and by +0.69% when stretched, so d ln m/d ln V is 0.35. The net moment doesn't change.", "A slope of under 1 eV in the volume is within the method's error, so even its sign is unsure."]}, "run_times": {"this_property": ["r²SCAN+rVV10 relaxation in a fixed cell, 5 runs (9 atoms, 200 k-points, spin-polarised): from 7 s to 26 s (both of those: 1 step) on 16 vCPUs, summing to 96 s.", "r²SCAN+rVV10 single point with band energies, 3 runs (9 atoms, 200 k-points, spin-polarised): from 7 s to 13 s (both of those: bands at 39 k-points) on 16 vCPUs, summing to 30 s.", "Together these used 34 vCPU-minutes."]}}